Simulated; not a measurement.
{"formula": "LiCuRuF6", "space_group": "Pc", "property": "orbital make-up of the electronic states", "method": {"name": "r²SCAN, with Löwdin's projections of the states", "program": "our DFT code", "known_error": "In our tests on 61 crystals, our DFT code and VASP agreed within 0.05 eV on a centre and 1 point on a share nine times in ten, but another choice of orbitals often changes a share by 10 to 60% of itself, and typically moves a centre by 0.1 eV, or by 0.3 for an early metal's d and 0.7 for a metal's p."}, "notes": ["Our DFT code projects the states on free atoms' orbitals, made orthogonal by Löwdin's method, and our own script averages over energy, so counts and shares are approximate.", "A shell's centre is the mean energy of the middle 80% of its filled states, over all its element's atoms, and its marks are the means around their 10% and 90% points. Its count includes its share of the bonds, so a formally empty shell has one too.", "What a shell has below the lowest energy that is counted, as in the 2s bands of N, O and F, is left out, so its count can be short.", "Energies are from the valence-band top, and states are counted down to −12 eV. A shell may have gaps between its marks, so its centre is a mean and needn't be a level. Weight in a distant band can pull a mark far out, and the centre too.", "The shares of the highest filled and the lowest empty state are means over any states that are degenerate with them. Those within 0.3 eV can differ, since a flatter band nearby can outweigh that state.", "The rest of the states lies in shells that aren't named, such as most elements' outer s, or in no orbital, as between the atoms. Most metals' empty p shells aren't projected on, so their neighbours' counts and shares take in part of that weight.", "The remaining notes are on the crystal's structure and ground state.", "r²SCAN can choose the wrong magnetic order, or give one to a crystal that really has none."], "caution": "The crystal's structure or ground state is in some doubt; see the notes after the results.", "values": {"filled_shells": {"Cu 3d": {"electrons_per_atom": 9.3, "centre_eV": -2.33, "lower_mark_eV": -5.3, "upper_mark_eV": -1.1}, "Ru 4d": {"electrons_per_atom": 5.9, "centre_eV": -2.77, "lower_mark_eV": -7.4, "upper_mark_eV": -0.3}, "F 2p": {"electrons_per_atom": 5.6, "centre_eV": -5.68, "lower_mark_eV": -7.4, "upper_mark_eV": -3.8}}, "shares_within_0.3_eV_of_the_valence_band_top_percent": {"Ru 4d": 68, "F 2p": 19, "Cu 3d": 12, "the rest": 2}, "shares_within_0.3_eV_of_the_conduction_band_bottom_percent": {"Cu 3d": 60, "Ru 4d": 19, "F 2p": 18, "the rest": 3}, "shares_of_the_highest_filled_state_percent": {"Ru 4d": 67, "F 2p": 21, "Cu 3d": 11, "the rest": 1}, "shares_of_the_lowest_empty_state_percent": {"Cu 3d": 60, "Ru 4d": 21, "F 2p": 17, "the rest": 3}, "other_spins_edge_below_the_valence_band_top_eV": 0.61, "other_spins_edge_above_the_conduction_band_bottom_eV": 1.79, "top_and_bottom_have_opposite_spins": false}, "structure": {"cell": {"a": 4.644, "b": 4.602, "c": 10.365, "beta": 114.15}, "sites": [["Li", "2a", 0, 0.2353, 0], ["Cu", "2a", 0.3278, 0.2509, 0.3315], ["Ru", "2a", 0.6641, 0.2637, 0.6672], ["F", "2a", 0.0188, 0.4571, 0.833], ["F", "2a", 0.3181, 0.0658, 0.5015], ["F", "2a", 0.3501, 0.4482, 0.1684], ["F", "2a", 0.6332, 0.043, 0.8277], ["F", "2a", 0.7044, 0.48, 0.5139], ["F", "2a", 0.9627, 0.0202, 0.1573]], "relaxed_in": "r²SCAN", "starting_structure": "a calculated one from the Alexandria database"}, "ground_state": {"method": "r²SCAN", "program": "our DFT code", "energy_above_hull_meV_per_atom": 14, "magnetic_order": "ferromagnetic", "kind_of_order_is_decided_in_this_method": false}, "notes_on_the_results": {"notes": ["The remaining notes are on the crystal's structure and ground state.", "The crystal's relaxation began in space group P4_2nm with 18 atoms in the primitive cell, and didn't keep that symmetry.", "The magnetic order is undecided, since an order that lay near or below parallel spins in rougher runs has no final run on this structure.", "Without a U, the gap in r²SCAN of a compound with moments on an open d shell can be several times too narrow.", "The ground state leaves out spin–orbit coupling, which is strong on Ru, and can change or remove the moments, and with them the order and any gap."]}, "run_times": {"this_property": ["Our DFT code, r²SCAN single point with density of states (36 atoms, 84 k-points, 504-point k-mesh for the density of states, spin-polarised): 6.7 min on 16 vCPUs (Intel Xeon)."]}}